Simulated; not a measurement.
{"formula": "AgAl3As2Se2", "space_group": "P-4m2", "property": "point defect", "of": {"defect": "interstitial H"}, "method": {"name": "HSE06 supercell at one k-point, with the atoms held where r²SCAN left them after a search in PBEsol, and corrected for its size", "program": "VASP 6.6.1, with our DFT code for the band gap and the permittivities, and pydefect 0.10.1 for the correction", "known_error": "Hydrogen's levels were 0.09 eV from measured ones on average in eight semiconductors."}, "notes": ["Charges from +1 to −1 were calculated, in a supercell of 64 atoms whose images lie 11.3 Å apart. There, at one mean-value k-point, away from Γ, VASP relaxed twelve defect structures with PBEsol, and then, with r²SCAN, the best at each charge that the defect held. A relaxation stops, often at its first step in the second functional, once it is predicted to gain under 4 meV more in the first or 8 meV in the second, and that gain is counted. One that runs out of steps may have up to 50 meV left. The size correction (after Kumagai and Oba) uses a static permittivity of 8.9 to 9.4 by axis.", "Only its likeliest places were calculated, so a lower one may have been missed. Only the nearest neighbours are listed, so longer bonds may be left out.", "The remaining notes are on the crystal's structure and ground state.", "r²SCAN puts Cu's and Ag's filled d levels too high, so such a compound's gap is typically 0.6 to 1.1 eV too narrow, and can close."], "values": {"host_band_gap_eV": 2.06, "stable_charges": [1, -1], "transition_levels": [{"charges": "+1/-1", "above_valence_band_eV": 1.05, "below_conduction_band_eV": 1.02}]}, "structure": {"cell": {"a": 3.989, "c": 11.963}, "sites": [["Ag", "1a", 0, 0, 0], ["Al", "1d", 0, 0, 0.5], ["Al", "2f", 0.5, 0.5, 0.2622], ["As", "2g", 0, 0.5, 0.3806], ["Se", "2g", 0, 0.5, 0.8536]], "relaxed_in": "r²SCAN", "starting_structure": "a calculated one, made by putting other elements into a structure from the Materials Project or the Crystallography Open Database and relaxing it with the learned potential PET-OMat"}, "ground_state": {"method": "r²SCAN", "program": "our DFT code", "energy_above_hull_meV_per_atom": 18, "magnetic_order": "none"}, "notes_on_the_results": {"notes": ["VASP then ran HSE06 on two of the defect's structures and on the perfect cell, with the atoms held. Those are the states that were stable in r²SCAN or might become so, and the hybrid hasn't tested any other charge. The valence-band top is the perfect cell's highest level, moved by r²SCAN's step from its k-point to the true top, and the gap of 2.1 eV is HSE06's by our DFT code.", "As the Fermi level rises through the gap, the defect's charge goes from +1 to −1. (+1/−1) lies 1.05 eV above the valence-band top and 1.02 eV below the conduction-band bottom. It takes more than one electron at once (negative U), and there the charge 0 lies 0.91 eV higher by a hydrogen-like estimate.", "Counting from the valence-band top, the study from r²SCAN's energies, in the same gap, has (+1/−1) at 1.00 eV.", "At a charge of +1, it has 1 Se at 1.49 Å, and one Ag atom has moved 0.9 Å away from it. At a charge of −1, it has 2 Al at 1.79 to 1.85 Å."]}, "run_times": {"this_property": ["Our DFT code, r²SCAN single point (8 atoms, 50 k-points): 8 s on 4 vCPUs (AMD EPYC).", "Our DFT code, HSE06 single point with band energies (8 atoms, 50 k-points, bands at 2 k-points): 29 s on 16 vCPUs (AMD EPYC).", "Our DFT code, r²SCAN single point with band energies (8 atoms, 150 k-points, bands at 4 k-points): 11 s on 4 vCPUs (AMD EPYC).", "Our DFT code, r²SCAN DFPT Γ-point phonons, permittivity and Born charges with their ground state (8 atoms, 100 k-points, further k-points of its own for the field's response): 30 s on 16 vCPUs (AMD EPYC).", "pydefect, finite-size charge corrections, 14 runs: 2 to 5 s each on 4 vCPUs, summing to 42 s.", "Its runs, timed or not, include those on the perfect crystal, and the semilocal search for the defect's structures."]}}